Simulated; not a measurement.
{"formula": "MnMoO4", "space_group": "C2/m", "property": "surface energy and band edges", "of": {"face": "(0 0 1)", "terminations": ["O, with Mo at 1.75 Å beneath it as cut", "2 O, with Mn at 0.37 Å beneath it as cut"]}, "method": {"name": "r²SCAN+U (U = 1.7 eV on Mn and 2.7 eV on Mo) on a slab, with HSE06 for the band edges that are marked so", "program": "dft", "known_error": "Magnets with a gap are untested, and on ten faces of other crystals ionisation energies were on average 0.8 eV too low in r²SCAN and 0.4 eV off in HSE06, and up to 1.7 and 1.1 too low. No slab in those tests had a U."}, "notes": ["The slab was started in the crystal's magnetic order, and no other was tried at the face.", "The moments are sizes, for each element's outermost atoms, however deep those lie. Each is within a sphere whose radius is about 0.4 of its atom's shortest bond, so a change in that bond at the face changes the value by that alone.", "The cut isn't flat, but goes round some atoms.", "The cut breaks 8.0 Mn–O (2.09 to 2.24 Å) bonds per nm², for the two new faces together.", "The slab's two sides differ, so its energy and stress are their means, and any pair of numbers is in the order of the terminations.", "With a U, the d or f electrons at a face may have several states, and no other was sought.", "The slab is bare and stoichiometric. A learned potential (PET-OMat) chose its cut and starting positions, from which r²SCAN+U relaxed it, with its middle held. A reconstruction may have been missed.", "The remaining notes are on the crystal's structure and ground state.", "A real form can lie above another if it is made at high pressure or temperature. DFT can also misrank two forms, as r²SCAN puts rutile above anatase, and hcp Co above bcc.", "In our tests on oxides of divalent Mn or Ni, the gap in r²SCAN with a U was mostly too narrow, by up to 1.8 eV.", "r²SCAN+U can choose the wrong magnetic order, or give one to a crystal that really has none."], "structure": {"cell": {"a": 10.531, "b": 9.528, "c": 7.174, "beta": 106.48}, "sites": [["Mn", "4g", 0, 0.1835, 0], ["Mn", "4i", 0.2058, 0, 0.3628], ["Mo", "4h", 0, 0.2501, 0.5], ["Mo", "4i", 0.2696, 0, 0.9057], ["O", "4i", 0.1424, 0, 0.0367], ["O", "4i", 0.1995, 0, 0.652], ["O", "8j", 0.0419, 0.1531, 0.3094], ["O", "8j", 0.1361, 0.348, 0.03], ["O", "8j", 0.1378, 0.3539, 0.6073]], "relaxed_in": "r²SCAN+U (U = 1.7 eV on Mn and 2.7 eV on Mo)", "starting_structure": "a measured one from the Crystallography Open Database", "slab": {"atoms": 144, "thickness_A": 20.6, "surface_cell": {"a": 9.53, "b": 10.53, "gamma": 90.0}}}, "values": {"mean_surface_energy_J_per_m2": 0.4, "ionisation_energy_eV": [6.95, 6.42], "electron_affinity_eV": [4.29, 3.75], "ionisation_energy_hse06_eV": [7.6, 7.05], "electron_affinity_hse06_eV": [4.05, 3.51], "mean_tensile_surface_stress_averaged_over_directions_N_per_m": 1.0, "outer_atoms_move_out_from_slab_middle_A": [{"O": -0.02}, {"O": -0.11}], "moment_within_spheres_of_topmost_atoms_μB": [{"Mn": 4.12}, {"Mn": 4.15}], "their_moment_within_spheres_in_the_crystal_μB": [{"Mn": 4.16}, {"Mn": 4.16}]}, "ground_state": {"method": "r²SCAN+U", "program": "dft", "energy_above_hull_meV_per_atom": 17, "magnetic_order": "antiferromagnetic"}, "notes_on_the_results": {"notes": ["The remaining notes are on the crystal's structure and ground state.", "The crystal lies 17 meV per atom above another structure of this formula, one from the Materials Project in space group P2/c."]}, "run_times": {"this_property": ["The learned potential PET-OMat, first guess at the structure, which DFT may not use (48 atoms): 14 s on 4 vCPUs (AMD EPYC).", "The learned potential PET-OMat, screening and relaxations of candidate slabs, 5 runs: from 14 s (at most 96 atoms) to 9.9 min (at most 200 atoms, 6 faces) on 16 vCPUs (Intel Xeon), summing to 31 min.", "r²SCAN+U relaxation in a fixed cell, 5 runs (4 k-points, spin-polarised, cell with vacuum): from 71 s (96 atoms, 6 steps) to 5.2 min (144 atoms, 5 steps) on 16 vCPUs, summing to 16 min.", "r²SCAN+U relaxation in a fixed cell (240 atoms, 4 k-points, spin-polarised, cell with vacuum, 6 steps): 2.5 min on 32 vCPUs (AMD EPYC).", "r²SCAN+U single point, 10 runs (spin-polarised, cell with vacuum): from 28 s (96 atoms, 4 k-points) to 5.0 min (144 atoms, 4 k-points) on 16 vCPUs, summing to 19 min.", "r²SCAN+U single point, 3 runs (48 atoms, 24 k-points, spin-polarised): 61 s to 1.9 min each on 4 vCPUs (Intel Xeon 6975P-C), summing to 4.2 min.", "r²SCAN+U single point with band energies, 4 runs (spin-polarised): from 8 s (48 atoms, 12 k-points, bands at 1 k-point) to 14 min (240 atoms, 4 k-points, bands at 14 k-points, cell with vacuum) on 16 vCPUs, summing to 24 min.", "HSE06 single point with band energies (48 atoms, 12 k-points, bands at 1 k-point, spin-polarised): 53 s on 32 vCPUs (AMD EPYC).", "HSE06 single point, 3 runs (spin-polarised, cell with vacuum): from 9.6 min (144 atoms, 2 k-points) to 14 min (96 atoms, 4 k-points) on 16 vCPUs, summing to 37 min.", "Together these used 36 vCPU-hours.", "These runs were for 3 cuts of its faces together."]}}